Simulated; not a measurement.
{"formula": "SrMn2As2", "space_group": "P-3m1", "property": "relaxed structure and ground state", "method": {"name": "PBE0", "program": "dft", "in_general": "The crystal is relaxed with density functional theory in a plane-wave PAW code, using PBE0, a hybrid functional with a quarter of exact exchange, with spin. DFT starts from a learned potential's guess (PET-MAD or PET-OMat) where that lies near the starting structure, and from the starting structure too where the guess goes far. A few collinear magnetic orders are tried wherever a moment survives, and the relaxation keeps the starting symmetry unless such an order lowers it. All this is at 0 K, for perfectly ordered crystals, without zero-point energy, spin–orbit coupling, a Hubbard U or long-range dispersion forces. Here r²SCAN relaxes each crystal first and searches its magnetic orders. PBE0 then relaxes it again on a coarser k-mesh, and its energy is corrected to the usual mesh by the change that r²SCAN shows between the two. In HSE06, where we tested it, that leaves an error of about 2 meV per atom in an insulator, and up to 20 in a metal. Where both functionals give a crystal no moments and a gap of over 0.15 eV, and r²SCAN shows that the coarser mesh displaces its structure, that is corrected in the same way."}, "structure": {"cell": {"a": 4.342, "c": 7.315}, "sites": [["Sr", "1a", 0, 0, 0], ["Mn", "2d", "1/3", "2/3", 0.3799], ["As", "2d", "1/3", "2/3", 0.7333]], "relaxed_in": "PBE0", "starting_structure": "a calculated one from the Materials Project", "before_relaxation": {"space_group": "P-3m1", "cell": {"a": 4.076, "c": 7.351}, "sites": [["Sr", "1a", 0, 0, 0], ["Mn", "2d", "1/3", "2/3", 0.3877], ["As", "2d", "1/3", "2/3", 0.718]]}}, "values": {"volume_Å3_per_atom": 23.88, "density_g_per_cm3": 4.83, "formation_energy_eV_per_atom": -0.972, "band_gap_eV": 1.76, "least_direct_gap_eV": 2.48, "magnetic_order": "antiferromagnetic", "net_spin_moment_μB_per_formula_unit": 0.0, "largest_atomic_spin_moment_μB": 4.33}, "notes_on_the_results": {"notes": ["Relaxed SrMn₂As₂: space group P-3m1, 5 atoms in the primitive cell, 23.88 Å³ per atom, 4.83 g/cm³", "Neighbours: Sr has 6 As at 3.18 Å [SrAs₆ octahedron, angles 86 to 94°]. Mn has 4 As (1 at 2.59 and 3 at 2.64 Å) and 3 Mn at 3.06 Å [MnAs₄ tetrahedron]. As has 4 Mn (1 at 2.59 and 3 at 2.64 Å) and 3 Sr at 3.18 Å. The shortest Sr–Mn distance is 3.74 Å.", "Formation energy: −0.972 eV per atom, from fcc Sr (space group Fm-3m), antiferromagnetic δ-Mn (space group Im-3m, not its usual form) and grey As (space group R-3m).", "Magnetism: antiferromagnetic, with no net moment. Spins are opposed in all of the Mn–Mn pairs at 3.06 Å and in none at 4.34 Å. The spins form alternating (001) layers, 1.8 to 5.6 Å apart. The moments within atomic spheres, whose radii are about 0.4 of each atom's shortest bond and so grow with it, are Mn ±4.33 μB. r²SCAN searched the magnetic orders from ten collinear starts, and its best with opposed spins was then relaxed in PBE0, as were parallel spins. In PBE0 it lies 205 meV per Mn below them. In r²SCAN itself, the best order with opposed spins lies 305 meV per Mn below parallel spins. The parallel state has little or no gap there.", "r²SCAN had relaxed the crystal to 23.22 Å³ per atom.", "Band gap (PBE0): 1.76 eV, indirect, from Γ to M. The least direct gap is 2.48 eV, at Γ. On this structure r²SCAN's gap is 0.53 eV, and its least direct gap is 1.43 eV."]}, "run_times": {"this_calculation": ["The learned potential PET-OMat, first guess at the structure, which DFT may not use (5 atoms): 8 s on 4 vCPUs (Intel Xeon).", "r²SCAN single point, 14 runs (spin-polarised): from 4 s (5 atoms, 75 k-points) to 11 s (5 atoms, 847 k-points) on 4 vCPUs (AMD EPYC), summing to 1.8 min.", "r²SCAN single point, 6 runs (spin-polarised, light settings): from 5 s (10 atoms, 160 k-points) to 13 s (10 atoms, 256 k-points) on 16 vCPUs, summing to 59 s.", "r²SCAN relaxation, 2 runs (5 atoms, spin-polarised): 5 s (375 k-points, 4 steps) and 6 s (405 k-points, 6 steps) on 16 vCPUs (AMD EPYC).", "r²SCAN relaxation (5 atoms, 196 k-points, spin-polarised, 6 steps): 12 s on 4 vCPUs (AMD EPYC).", "PBE0 single point, 3 runs (5 atoms, 75 k-points, spin-polarised): 20 to 28 s each on 16 vCPUs (Intel Xeon), summing to 72 s.", "PBE0 single point, 2 runs (5 atoms, 75 k-points, spin-polarised): 30 to 42 s each on 16 vCPUs.", "PBE0 relaxation, 2 runs (5 atoms, 75 k-points, spin-polarised, 5 steps): 57 to 59 s each on 16 vCPUs (Intel Xeon).", "r²SCAN single point with band energies, 3 runs (5 atoms, 375 k-points, spin-polarised): from 10 s (bands at 22 k-points) to 21 s (bands at 139 k-points) on 4 vCPUs (AMD EPYC), summing to 42 s.", "PBE0 single point with band energies (5 atoms, 75 k-points, bands at 2 k-points, spin-polarised): 23 s on 16 vCPUs (AMD EPYC).", "Together these used 1.8 vCPU-hours."]}}